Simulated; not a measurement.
{"formula": "YHfGa3", "space_group": "Cmcm", "property": "relaxed structure and formation energy", "method": {"name": "r²SCAN", "program": "dft", "known_error": "On alloys and other crystals with few anions or none in our tests, it missed measured formation enthalpies by 0.05 eV per atom and volumes by 1.5% on average. Its competing phases and elements may have used any of our builds. Put on one zero, their energies agreed within 0.13 meV per atom in nine of ten, but about one magnetic run in fifty ended in another state."}, "notes": ["A learned potential took the relaxation's first steps, and DFT finished it. No distortion of lower symmetry was looked for, except any that an order of spins or orbitals brings, so the crystal may be unstable against one.", "The values with spin–orbit coupling rest on a further run, with no atom moved. All the others leave it out.", "The hull is built from a list of measured and predicted phases of these elements, in the same method. Most of those were relaxed by a learned potential and then loosely by DFT, which in a few left the potential's cell as it was.", "In our tests the cohesive energies of 22 transition metals missed by 0.4 eV per atom on average, and a compound carries its elements' errors in proportion.", "The states at the Fermi level are averaged over about 0.1 eV.", "A label such as Ga1 counts that element's sites, in the structure's order.", "The formation energy is relative to hcp Y (ferromagnetic in r²SCAN, unlike the real metal; the moments lower that metal by about 40 meV per Y atom), hcp Hf and α-Ga.", "Our list of phases has no other structure of this formula, so none was compared."], "values": {"formation_energy_eV_per_atom": -0.659, "energy_above_hull_meV_per_atom": 47, "cohesive_energy_eV_per_atom": 4.46, "band_gap_eV": 0.0, "states_at_fermi_level_per_eV_per_atom": 0.37, "unenhanced_sommerfeld_coefficient_mJ_per_K2_per_mol_of_atoms": 0.87, "density_g_per_cm3": 8.01, "volume_Å3_per_atom": 19.76, "magnetic_order": "none", "formation_energy_with_spin_orbit_eV_per_atom": -0.659, "band_gap_with_spin_orbit_eV": 0.0, "states_at_fermi_level_with_spin_orbit_per_eV_per_atom": 0.37, "dimensions_of_bonding": 3, "is_polar": false, "nearest_neighbours_Å": {"Ga–Ga": 2.36, "Hf–Ga": 2.73, "Y–Ga": 3.06}, "neighbours": {"Y": "12 Ga at 3.06 to 3.30 Å", "Hf": "7 Ga (1 at 2.73, 2 at 2.87 and 4 at 2.89 Å) and 4 Hf at 3.53 Å", "Ga1": "3 Ga (1 at 2.43 and 2 at 2.47 Å), 2 Hf at 2.87 Å and 4 Y at 3.06 Å", "Ga2": "3 Ga (2 at 2.36 and 1 at 2.43 Å) and 6 Y (4 at 3.09 and 2 at 3.21 Å)", "Ga3": "2 Ga at 2.47 Å (108° apart), 5 Hf (1 at 2.73 and 4 at 2.89 Å) and 2 Y at 3.30 Å"}, "shortest_distances_of_other_pairs_Å": {"Y–Hf": 3.81, "Y–Y": 3.99}, "lowest_mixture_of_other_formulas": [{"formula": "YGa2", "space_group": "P6/mmm", "share_of_atoms": 0.6, "formation_energy_eV_per_atom": -0.773, "structure_is_from": "the Materials Project"}, {"formula": "HfGa", "space_group": "I4_1/amd", "share_of_atoms": 0.4, "formation_energy_eV_per_atom": -0.604, "structure_is_by_analogy": true}], "energy_above_that_mixture_meV_per_atom": 47}, "structure": {"cell": {"a": 3.992, "b": 24.753, "c": 3.999}, "sites": [["Y", "4c", 0, 0.0761, 0.25], ["Hf", "4c", 0, 0.7929, 0.25], ["Ga", "4c", 0, 0.3763, 0.25], ["Ga", "4c", 0, 0.4745, 0.25], ["Ga", "4c", 0, 0.6825, 0.25]], "relaxed_in": "r²SCAN", "before_relaxation": {"source": "a calculated one from the Alexandria database", "space_group": "Cmcm", "cell": {"a": 3.987, "b": 24.985, "c": 4.034}, "sites": [["Y", "4c", 0, 0.0763, 0.25], ["Hf", "4c", 0, 0.7929, 0.25], ["Ga", "4c", 0, 0.3761, 0.25], ["Ga", "4c", 0, 0.4743, 0.25], ["Ga", "4c", 0, 0.683, 0.25]]}}, "notes_on_the_results": {"notes": ["The HfGa in the mixture lies 29 meV per atom below a measured form, which is in space group Pbcm (COD 1522450).", "No lower state came from starting with parallel or opposed spins."]}, "run_times": {"relaxation_and_ground_state": ["The learned potential PET-MAD, first guess at the structure, which DFT may not use (10 atoms): 10 s on 4 vCPUs (AMD EPYC).", "r²SCAN single point, 9 runs (10 atoms): from 13 s (200 k-points, light settings) to 43 s (243 k-points, spin-polarised, light settings) on 4 vCPUs (AMD EPYC), summing to 3.3 min.", "r²SCAN single point, 5 runs: from 12 s (10 atoms, 560 k-points) to 33 s (20 atoms, 120 k-points, spin-polarised, light settings) on 16 vCPUs, summing to 1.9 min.", "r²SCAN relaxation (10 atoms, 200 k-points, 5 steps): 12 s on 16 vCPUs (AMD EPYC).", "r²SCAN single point with band energies (10 atoms, 240 k-points, bands at 270 k-points): 17 s on 16 vCPUs (AMD EPYC).", "r²SCAN single point with density of states (10 atoms, 100 k-points, 800-point k-mesh for the density of states): 10 s on 16 vCPUs (AMD EPYC).", "r²SCAN+SOC single point with density of states (10 atoms, 100 k-points, 800-point k-mesh for the density of states): 30 s on 16 vCPUs (AMD EPYC).", "Together these used 63 vCPU-minutes."]}}